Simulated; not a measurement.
{"formula": "Bi2TeS2", "space_group": "R3m", "property": "point defect", "of": {"defect": "S vacancy", "site": ["S", "3a", 0, 0, 0.829]}, "method": {"name": "DD-RSH-CAM supercell at one k-point, with the atoms held where r²SCAN+rVV10 left them after a search in PBEsol, and corrected for its size", "program": "VASP 6.6.1, with our DFT code for the band gap and the permittivities, our DFT code for the step to the valence-band top, and pydefect 0.10.1 for the correction", "known_error": "Seven anion vacancies' levels were 0.2 eV from measured ones on average. Any check of this hybrid's levels against measurement, here or in the notes, used r²SCAN's step from the supercell's highest filled level to the valence-band top. None was repeated with the hybrid's own step, which is used here. That step is calculated in our DFT code, and is taken to be the same in VASP."}, "notes": ["The remaining notes are on the crystal's structure and ground state.", "The ground state's two gaps alone don't show whether spin–orbit coupling has inverted the bands.", "Without spin–orbit coupling, the gap in r²SCAN+rVV10 of a compound of Pb, Bi or Po can be far wider than the real one, as it is in PbTe and Bi₂Te₃.", "With spin–orbit coupling a gap in r²SCAN+rVV10 is usually too narrow, unless the bands are inverted, so it needn't be nearer the real one than the gap without."], "caution": "Some of these results are doubtful; see the notes after them.", "structure": {"cell": {"a": 4.135, "c": 29.173}, "sites": [["Bi", "3a", 0, 0, 0], ["Bi", "3a", 0, 0, 0.2097], ["Te", "3a", 0, 0, 0.3957], ["S", "3a", 0, 0, 0.6035], ["S", "3a", 0, 0, 0.829]], "relaxed_in": "r²SCAN+rVV10", "starting_structure": "a calculated one, made by putting other elements into a structure from the Materials Project or the Crystallography Open Database and relaxing it with the learned potential PET-OMat"}, "values": {"host_band_gap_eV": 1.08, "stable_charges": [2, 0], "further_charges_may_be_stable": true, "transition_levels": [{"charges": "+2/0", "above_valence_band_eV": 1.03, "below_conduction_band_eV": 0.05}]}, "ground_state": {"method": "r²SCAN+rVV10", "program": "our DFT code", "energy_above_hull_meV_per_atom": 21, "magnetic_order": "none"}, "notes_on_the_results": {"notes": ["Charges from +2 to 0 were calculated, in a supercell of 50 atoms whose images lie 10.9 Å apart. There, at one mean-value k-point, away from Γ, VASP relaxed eight defect structures with PBEsol, and then, with r²SCAN+rVV10, the best at each charge that the defect held. A relaxation stops, often at its first step in the second functional, once it is predicted to gain under 4 meV more in the first or 8 meV in the second, and that gain is counted. One that runs out of steps may have up to 50 meV left. The size correction (after Kumagai and Oba) uses a static permittivity of 14 to 89 by axis. Of two sites it is on the one that is lowest at a charge of +2, by 0.45 eV in PBEsol. Its other charges were started only there, and on another site its levels may differ.", "VASP then ran DD-RSH-CAM on three of the defect's structures and on the perfect cell, with the atoms held. Those are the states that were stable in r²SCAN or might become so, and the hybrid hasn't tested any other charge. The valence-band top is the perfect cell's highest level, moved by DD-RSH-CAM's own step from its k-point to the true top, and the gap of 1.1 eV is DD-RSH-CAM's by our DFT code. These values leave out spin–orbit coupling, which narrows the ground state's gap by 0.73 eV. The step from the perfect cell's highest filled level to the valence-band top is 0.24 eV, by two DD-RSH-CAM runs in our DFT code on r²SCAN+rVV10's structures: the perfect supercell at its one k-point, and the crystal's own cell on a k-mesh. Having only one k-point shifts that level, usually downwards through the exact exchange, and counting the step from it cancels that error. DD-RSH-CAM's share of exact exchange falls from 100% at short range to 7% at long range, which is the inverse of the crystal's electronic permittivity, and is half way between at 0.4 Å.", "As the Fermi level rises through the gap, the defect's charge goes from +2 to 0. (+2/0) lies 1.03 eV above the valence-band top and 0.05 eV below the conduction-band bottom. It takes more than one electron at once, but there the charge +1 lies 0.05 eV higher by a hydrogen-like estimate, so near that a negative U isn't shown. No negative state was found to be stable in the gap.", "Counting from the valence-band top, the study from r²SCAN+rVV10's energies, in HSE06's gap of 1.2 eV, has (+2/0) at 0.95 eV. That puts (+2/0) 0.20 eV below HSE06's conduction-band bottom.", "At a charge of +2, its 3 nearest Bi (at first 2.76 Å away) move about 0.2 Å outwards. At a charge of 0, its 3 nearest Bi (at first 2.76 Å away) move about 0.1 Å inwards.", "No run was made at a negative charge, since the search stops where PBEsol shows no level of the defect's own for more electrons, so such a state isn't ruled out."]}, "run_times": {"this_property": ["Our DFT code, r²SCAN DFPT permittivity and Born charges with their ground state (5 atoms, 200 k-points, 675-point k-mesh for the density and further k-points of its own for the field's response): 26 s on 16 vCPUs (AMD EPYC).", "Our DFT code, RPA@r²SCAN dielectric matrix at one q-point with its ground state (5 atoms, 4 k-points, 1,292 empty bands, 150 eV screening cutoff): 6 s on 16 vCPUs (AMD EPYC).", "Our DFT code, DD-RSH-CAM single point (5 atoms, 121 k-points): 53 s on 16 vCPUs (Intel Xeon).", "Our DFT code, DD-RSH-CAM's screened stand-in single point with band energies (5 atoms, 121 k-points, bands at 4 k-points): 67 s on 16 vCPUs (AMD EPYC).", "Our DFT code, r²SCAN single point, 2 runs (5 atoms): 4 s (100 k-points) and 9 s (338 k-points) on 4 vCPUs.", "Our DFT code, r²SCAN single point with band energies, 3 runs (5 atoms): from 5 s (200 k-points, bands at 7 k-points) to 20 s (200 k-points, bands at 104 k-points) on 4 vCPUs (Intel Xeon), summing to 31 s.", "Our DFT code, HSE06 single point with band energies (5 atoms, 121 k-points, bands at 4 k-points): 70 s on 16 vCPUs (Intel Xeon).", "Our DFT code, r²SCAN DFPT Γ-point phonons, permittivity and Born charges with their ground state (5 atoms, 200 k-points, 675-point k-mesh for the density and further k-points of its own for the field's response): 1.7 min on 4 vCPUs (AMD EPYC).", "pydefect, finite-size charge corrections, 9 runs: 2 to 4 s each on 4 vCPUs, summing to 27 s.", "Our DFT code, DD-RSH-CAM single point of the perfect supercell for the step to the valence-band top (50 atoms, 1 k-point): 23 s on 16 vCPUs (Intel Xeon).", "Our DFT code, DD-RSH-CAM single point with band edges for the step to the valence-band top (5 atoms, 147 k-points): 15 s on 16 vCPUs (Intel Xeon).", "Its runs, timed or not, include those on the perfect crystal, and the semilocal search for the defect's structures."]}}